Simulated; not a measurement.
{"step": "Al(C2H5)3* → Al(C2H5)2* + C2H5*", "covered_by": "C2H5*, 7 in the cell, or 5.0 a nm²", "face": "Al₃Ti(110)", "about": "Part of a network of reactions for the thermal atomic layer deposition of Al3Ti on itself. The slab was cut from the crystal at rev-vdW-DF2's lattice (a = 3.833, c = 8.610 Å), and is 8.1 Å thick, with its lowest 57% of atoms held and Al outermost. In rev-vdW-DF2 it had the lowest surface energy of 23 endings of 9 low-index faces that aren't polar, each in its smallest cell, at chemical potentials midway between those of the film's equilibria with its two neighbouring solids. In rev-vdW-DF2's tests of this slab with Cl, CO and an adatom, a finer k-mesh than the energies' moved an energy of adsorption by up to 0.03 eV (1.9%), a wider cell (where the site was the same) by 0.007 eV (0.5%), and more held layers by 0.07 eV (4.5%), where the percentages are of those energies' mean size.", "method": "Plane-wave PAW DFT in our DFT code. rev-vdW-DF2 made the structures and vibrations, from starts that learned potentials proposed, and r²SCAN+rVV10, optB88-vdW and RPBE are single points on those structures. optB88-vdW is close kin to rev-vdW-DF2, so their agreement shows little. RPBE has no dispersion, so it binds large fragments too weakly, to the slab and to each other. A star marks what is adsorbed. Energies are electronic, with no zero-point energy unless they say so. PET-MAD ran with D3 dispersion. The slab is Al66Ti18, with its lowest 48 atoms held, in a cell of 1.40 nm² by 27.5 Å, with a dipole correction. Its k-mesh is 2×2 shifted for structures and 3×3 shifted for energies, which are extrapolated from a Gaussian smearing of 0.2 eV. Each energy had a search for lower electronic states. rev-vdW-DF2's also tested for a magnet, and the other methods have spin only where it found one. In a bond or a structure the slab's atoms are marked (s) and the layer's (l), and z is from the slab's highest atom under the layer alone. Atoms count as bonded within 1.22 times the sum of their covalent radii plus 0.1 Å, and hollows of different stacking aren't told apart. Wavenumbers are with the slab held still, so by the reduced mass the stretch of a bond to one of its atoms is too low, by up to about half where that atom is much the lighter. The layer is held still too, so the stretch of a heavy atom's bond to one of its light atoms can be several times too low. The layer's copies are spectators, and whatever the equation names is added to them. Every structure has that same count, which stay whole on the slab but are arranged anew, and its energy is taken against the layer alone, as its own search arranged it, which needn't be the lowest way. What is added can squeeze the spectators into the rest of a small cell, which can cost more than on a wide face at this coverage. Only a metal atom that is added, bare or in a complex, may bond to spectators, and not if one of its ligands is their like. Any other bond to one counts as another species, and so as another step. Whether such a layer would form, or last at a process's temperature, isn't tested here. Each reactant and product is at its lowest found, in a cell of its own with the whole layer. But Al(C2H5)3* was sought by landing the free molecule, so a lower form may lie behind a barrier. A path may pass through such a form, and the values still count from the given one.", "the_layer_alone_in_rev-vdW-DF2": {"copies_by_their_bonds": {"C to 1 Al": 7}}, "search": "The learned potential PET-MAD began 18 scans and 40 guesses with the bonds half made, tried tops in 112 further arrangements of the spectators, and refined the lowest. DFT tried 2 of its lowest paths, and a lower one may exist. Moves between sites, of the spectators too, are taken to be faster than the step.", "known_errors": ["Against 15 barriers of small molecules on Ru, Rh, Ir and NiAl, derived from measurements (three are those of functionals that match molecular beams, one of them RPBE), the mean absolute error was 0.41 eV (46% of the mean size) in rev-vdW-DF2, 0.50 (55%) in r²SCAN+rVV10, 0.35 (39%) in optB88-vdW and 0.16 (18%) in RPBE. On average rev-vdW-DF2 put the 7 from the gas 0.56 eV (77%) too low, the 5 splittings on the surface 0.29 eV (31%) too low and the 3 recombinations 0.28 eV (22%) too high. In rev-vdW-DF2, 29 differences between them of over 0.2 eV (0.87 on average) were 58% off, and 86% had the right sign. So rev-vdW-DF2 missed our pass mark (0.2 eV and 25%, with differences under 50% off and 85% right in sign). RPBE met it. Trends between faces are barely tested. No measured case had a halogen, a precursor or a large ligand, or was on Mo or a silicide.", "In all 26 whole reactions that were checked against tabulated enthalpies (of metal halides, carbonyls and RuO₄), all four methods put the way from the gaseous precursor to the film too far uphill, by a mean 1.6 to 1.9 eV a molecule (47% to 57% of the mean size). Their spread doesn't show this error, and how it's shared among the steps is unknown.", "That check is of clean faces. Among spectators only two values were checked, water's binding among O on Ru and CO's barrier to burning among O on Rh (with 0.44 of a layer, against the measured 0.5), and the mean absolute error was 0.18 eV (20% of the mean size) in rev-vdW-DF2, 0.33 (37%) in r²SCAN+rVV10, 0.18 (21%) in optB88-vdW and 0.27 (30%) in RPBE. These are too few for a pass.", "A lower arrangement may exist. A fragment that is no step's reactant has seldom had such a start.", "Of 161 random states and tops on covered faces, a search twice as long from another seed found one lower by over 0.1 eV for 29 (18%), by 1.12 eV at most, and only a higher one for 25. It found one for 1 of the 2 that had none.", "In 14 random cases with no spin in the narrower cells, VASP's r²SCAN+rVV10 gave the saddles' heights over their two ends within 0.008 eV of this program's on average (1.0% of their mean size), and 0.04 eV at worst."], "outcome": "The top is a saddle that was converged on DFT's forces, with a negative curvature along its mode. DFT relaxations from its two sides gave the structures before and after it. Those could stop at 0.05 eV/Å, so either may be a shelf and no true minimum.", "top_above_the_reactants_eV": {"covered": {"rev-vdW-DF2": 1.24, "r²SCAN+rVV10": 0.9, "optB88-vdW": 1.49, "RPBE": 3.4, "range": "2.50 eV, 142% of their mean size (0.59 eV without RPBE)"}}, "top_above_the_free_molecule_eV": {"covered": {"rev-vdW-DF2": 0.67, "r²SCAN+rVV10": 0.31, "optB88-vdW": 0.7, "RPBE": 3.69, "range": "3.38 eV, 252% of their mean size (0.39 eV without RPBE)", "signs": "agree"}}, "rates": {"about": "By transition-state theory, at kT/h over the highest in free energy of the top and the two sides, with no tunnelling, diffusion or count of equivalent paths. Where two fragments meet, a constant is per site, and is to be multiplied by both coverages. The adsorbate's atoms vibrate harmonically on a rigid slab, with imaginary modes and those under 50 cm⁻¹ raised to that, which understates the entropy of what is loosely bound. They leave out the layer's own vibrations and the entropy of its arrangements. The products apart have no energy here, so no rise to them is counted.", "°C": [200, 300, 400], "forward": {"rev-vdW-DF2_zero_point_change_to_the_top_eV": 0.08, "rev-vdW-DF2_prefactor_over_the_top_at_300_°C_per_s": "1.2e+09", "log10_rate_constant_per_s": {"rev-vdW-DF2": [-4.9, -2.5, -0.8], "r²SCAN+rVV10": [-1.2, 0.5, 1.7], "optB88-vdW": [-7.5, -4.7, -2.7], "RPBE": [-27.8, -21.5, -17.0], "range": [26.6, 22.0, 18.7], "range_without_RPBE": [6.3, 5.2, 4.4]}}, "from_the_gas": {"about": "Of an ideal gas that is trapped at every collision, and then either leaves or takes this step, on 15 sites a nm². It assumes a free way to where the path begins, which may be a ready hole in the layer, so the real chance may be orders of magnitude lower.", "collisions_per_site_and_s_at_10_Pa": [7600.0, 6900.0, 6300.0], "log10_chance_per_collision_if_the_way_in_is_free": {"rev-vdW-DF2": [-16.9, -15.4, -14.4], "r²SCAN+rVV10": [-13.1, -12.3, -11.7], "optB88-vdW": [-17.3, -15.7, -14.6], "RPBE": [-49.1, -42.0, -37.0], "range": [36.0, 29.7, 25.3], "range_without_RPBE": [4.2, 3.4, 2.9]}}}, "in_rev-vdW-DF2": {"apart": {"Al(C2H5)3*": "it lies clear of the slab"}, "along_the_path": {"before": {"eV_against_the_top_on_the_structures_mesh": -0.33, "parting_Al1–C9_Å": 1.98, "bonded": "no bond to the slab"}, "top": {"eV_against_the_top_on_the_structures_mesh": 0.0, "parting_Al1–C9_Å": 2.64, "bonded": "Al to 2 Al and 1 Ti; C to 1 Al (×2)"}, "after": {"eV_against_the_top_on_the_structures_mesh": -0.17, "parting_Al1–C9_Å": 3.53, "bonded": "Al to 4 Al and 1 Ti; C to 1 Al (×2)"}}, "at_the_top": {"bonds_to_the_slab_Å": {"Al1–Al(s)": [2.61, 2.66], "Al1–Ti(s)": [2.82], "C2–Al(s)": [2.12], "C9–Al(s)": [2.14]}, "own_bonds_Å": {"Al1–C2": 2.47, "C2–C5": 1.54, "C9–C12": 1.53, "Al1–C16": 2.01, "C16–C19": 1.54}, "bader_charge_e": "not given, as its basins were doubtful", "work_function_eV": {"the_layer_alone": 4.43, "with_it": 4.08}, "wavenumbers_cm-1": "106i 81 111 122 133 141 161 176 191 196 221 239 247 280 287 298 314 336 357 389 528 542 575 605 896 905 923 938 943 955 974 982 986 1162 1166 1174 1218 1225 1230 1350 1355 1365 1379 1383 1399 1431 1441 1447 1451 1456 1458 2888 2911 2916 2925 2932 2943 2947 2955 2969 2974 2987 3015 3036 3037 3059", "to_the_nearest_spectators_Å": ["H17–H(l) 1.91", "H7–H(l) 1.94", "H11–H(l) 1.96"], "structure_Å": "Al1 0.00 0.00 1.26; C2 -1.95 -1.37 1.92; H3 -2.90 -0.82 1.81; H4 -1.43 -0.76 2.69; C5 -2.22 -2.73 2.57; H6 -1.30 -3.23 2.90; H7 -2.71 -3.41 1.86; H8 -2.87 -2.63 3.46; C9 0.96 -2.40 1.80; H10 0.09 -3.04 1.56; H11 1.82 -3.04 1.54; C12 1.01 -2.19 3.32; H13 0.12 -1.70 3.72; H14 1.07 -3.17 3.82; H15 1.89 -1.62 3.64; C16 0.44 0.86 3.02; H17 0.68 1.90 2.77; H18 1.40 0.43 3.34; C19 -0.54 0.86 4.20; H20 -0.19 1.52 5.01; H21 -1.55 1.22 3.92; H22 -0.67 -0.13 4.65; Ti(s) -0.10 0.52 -1.51; Al(s) -1.57 -1.62 -0.15; Al(s) 1.30 -1.73 -0.20; H(l) 0.85 3.59 1.88; H(l) -4.43 -4.24 2.16; H(l) 3.48 -2.36 2.33"}}, "notes": ["On the clean face's lowest proposed path DFT found no saddle, as it only falls towards the products, so there is no top to compare.", "Past the top further bonds part, to give Al(C2H5)* + 2 C2H5*, so the path doesn't end at the equation's products.", "In RPBE the reactant lies above the free molecule at this structure, so barriers and rates from that state mean little there."], "doubts": ["Some of these results are doubtful; see the notes after them."], "notes_on_the_results": {"doubts": ["On PET-MAD 6 of 56 starts of Al(C2H5)3* broke up, so it may split where it reaches the slab, as most of those starts put it in a ready hole in the layer. Its state is only the lowest that stayed whole."]}, "run_times": ["a search for a fragment's layers with the learned potential PET-MAD (182 atoms): 11,547 s on 16 vCPUs (AMD EPYC).", "anneals by molecular dynamics, and relaxations with a learned potential, and not DFT (133 atoms): 86 s on one shared H100.", "relaxations with a learned potential, and not DFT (133 atoms): 2 s on one shared H100.", "rev-vdW-DF2 relaxation of a slab in our DFT code, 5 runs (133 atoms): 88 to 546 s each on 16 vCPUs (AMD EPYC, Intel Xeon).", "rev-vdW-DF2 single point on a slab in our DFT code, with a search for lower electronic states, 3 runs (133 to 155 atoms): 37 to 333 s each on 16 vCPUs (AMD EPYC, Intel Xeon).", "a search for a fragment's poses with the learned potential PET-MAD (106 atoms): 2,169 s on 16 vCPUs (AMD EPYC).", "a search for a step's saddles with the learned potential PET-MAD, 2 runs (106 to 155 atoms): 1,529 to 3,667 s each on 16 vCPUs (AMD EPYC, Intel Xeon).", "a search for a fragment's poses among spectators with the learned potential PET-MAD (155 atoms): 1,832 s on 16 vCPUs (Intel Xeon).", "rev-vdW-DF2 search for a saddle and its ends in our DFT code, with the learned potential PET-MAD choosing the steps (155 atoms): 1,433 s on 16 vCPUs (Intel Xeon).", "r²SCAN+rVV10 single point on a slab in our DFT code, with a search for lower electronic states, 2 runs (133 to 155 atoms): 137 to 194 s each on 16 vCPUs (AMD EPYC).", "optB88-vdW single point on a slab in our DFT code, with a search for lower electronic states, 2 runs (133 to 155 atoms): 47 to 159 s each on 16 vCPUs (AMD EPYC, Intel Xeon).", "RPBE single point on a slab in our DFT code, with a search for lower electronic states, 2 runs (133 to 155 atoms): 53 to 61 s each on 16 vCPUs (AMD EPYC).", "rev-vdW-DF2 force constants of an adsorbate by finite differences in our DFT code, 4 runs (155 atoms): 416 to 931 s each on 16 vCPUs (AMD EPYC, Intel Xeon)."]}